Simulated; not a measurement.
{"series": "Loss of OiPr from M(NMe2)(OiPr)2 as a radical, in the gas", "what_changes": "the central atom, M", "about": "These values are gathered from the members' own records, and the series may have further members that aren't given here. A pair of members is compared in the methods that have both. The methods disagree on it if two put it in opposite orders, each by more than any stated margin, and it's otherwise too close to tell if one is within that margin. Signs are counted likewise. A percentage is null where the mean size is within the margin. Agreement between methods doesn't show that they're right.", "quantities": [{"quantity": "the reaction's enthalpy at 298 K, in kJ/mol", "methods_and_checks": ["Single points, in Gaussian bases, on PBE0-D3(BJ) structures, with shared vibrational and spin–orbit terms. CCSD(T) is in a triple-zeta basis, with MP2's correction to quadruple zeta. A member may never have been made. The check that follows covers only the members that are marked as within it. On 36 measured main-group bond enthalpies (nearly all to H, halogens or alkyls, and none of them to Ga or In), ωB97M-V is off by a mean of 10 kJ/mol (3.1%), and passes the marks that were set beforehand."], "members": [{"member": "B(NMe2)(OiPr)2", "ωB97M-V": 542.1, "PBE0-D3(BJ)": 511.0, "r²SCAN-D4": 499.6, "ωB97M(2)": 538.5, "CCSD(T)": 540.3}, {"member": "Al(NMe2)(OiPr)2", "ωB97M-V": 493.0, "PBE0-D3(BJ)": 457.4, "r²SCAN-D4": 454.4, "ωB97M(2)": 484.4, "CCSD(T)": 490.9}, {"member": "Ga(NMe2)(OiPr)2", "ωB97M-V": 375.2, "PBE0-D3(BJ)": 356.3, "r²SCAN-D4": 348.8, "ωB97M(2)": 383.4, "CCSD(T)": 390.9}, {"member": "In(NMe2)(OiPr)2", "ωB97M-V": 306.0, "PBE0-D3(BJ)": 278.0, "r²SCAN-D4": 264.7, "ωB97M(2)": 312.5, "CCSD(T)": 312.4}], "agreement": {"margin": 4.0, "all methods": {"on_each_member's_sign": {"agree": 4, "disagree": 0}, "on_each_pair's_order": {"agree": 6, "disagree": 0}}, "PBE0-D3(BJ) against ωB97M-V": {"on_each_member's_sign": {"agree": 4, "disagree": 0}, "on_each_pair's_order": {"agree": 6, "disagree": 0}, "mean_difference": -28.4, "mean_absolute_difference_as_percent_of_the_mean_size": 6.6, "mean_absolute_difference_in_changes_between_members_as_percent_of_their_mean_size": 6.4}, "r²SCAN-D4 against ωB97M-V": {"on_each_member's_sign": {"agree": 4, "disagree": 0}, "on_each_pair's_order": {"agree": 6, "disagree": 0}, "mean_difference": -37.2, "mean_absolute_difference_as_percent_of_the_mean_size": 8.7, "mean_absolute_difference_in_changes_between_members_as_percent_of_their_mean_size": 6.2}, "ωB97M(2) against ωB97M-V": {"on_each_member's_sign": {"agree": 4, "disagree": 0}, "on_each_pair's_order": {"agree": 6, "disagree": 0}, "mean_difference": 0.625, "mean_absolute_difference_as_percent_of_the_mean_size": 1.6, "mean_absolute_difference_in_changes_between_members_as_percent_of_their_mean_size": 7.3}, "CCSD(T) against ωB97M-V": {"on_each_member's_sign": {"agree": 4, "disagree": 0}, "on_each_pair's_order": {"agree": 6, "disagree": 0}, "mean_difference": 4.55, "mean_absolute_difference_as_percent_of_the_mean_size": 1.5, "mean_absolute_difference_in_changes_between_members_as_percent_of_their_mean_size": 7.5}}}, {"quantity": "the length of the bond that breaks, in Å", "methods_and_checks": ["Relaxed in PBE0-D3(BJ), in the DFT code. On 33 measured gas-phase bond lengths, PBE0-D3(BJ) is off by a mean of 0.009 Å (0.5%), and passes the marks that were set beforehand."], "members": [{"member": "B(NMe2)(OiPr)2", "PBE0-D3(BJ)": 1.38}, {"member": "Al(NMe2)(OiPr)2", "PBE0-D3(BJ)": 1.686}, {"member": "Ga(NMe2)(OiPr)2", "PBE0-D3(BJ)": 1.778}, {"member": "In(NMe2)(OiPr)2", "PBE0-D3(BJ)": 1.989}]}]}